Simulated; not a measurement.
{"formula": "CaWO4", "space_group": "I4_1/a", "property": "vacancy", "of": {"defect": "O vacancy", "charge": 0}, "method": {"name": "r²SCAN supercell, relaxed in a fixed cell", "program": "dft", "known_error": "In 25 pure metals the vacancy's energy was 0.3 eV from the measured one on average and up to 1.1 eV off, and O's in twelve oxides 0.8 eV and up to 1.9; no alloy or metallic compound was checked, and of magnetic compounds only two oxides, whose O vacancies were 0.3 and 0.9 eV too high."}, "notes": ["It is in a supercell of 60 atoms that repeats every 10.0 Å.", "In the compound the chemical potential of O is at most its element's, and wherever it is lower, the vacancy costs less by as much.", "Only the neutral defect was calculated, though in a crystal with a gap a charged one may cost less.", "The values leave out spin–orbit coupling.", "The remaining notes are on the crystal's structure and ground state.", "In a wide-gap oxide of Ti, V, Nb, Ta, Mo or W, the gap in r²SCAN is typically 0 to 15% below the measured edge of absorption, by our tests."], "values": {"formation_energy_with_its_atom_put_in_its_element_eV": 5.76, "the_same_with_no_atom_moved_eV": 5.93, "element_as": "O₂ molecules", "change_of_net_moment_muB": 0.0}, "structure": {"origin_choice": 2, "cell": {"a": 5.243, "c": 11.342}, "sites": [["Ca", "4a", 0, 0.25, 0.125], ["W", "4b", 0, 0.25, 0.625], ["O", "16f", 0.1533, 0.0086, 0.711]], "relaxed_in": "r²SCAN", "starting_structure": "a measured one from the Crystallography Open Database"}, "ground_state": {"method": "r²SCAN", "program": "dft", "energy_above_hull_meV_per_atom": 0, "magnetic_order": "none"}, "notes_on_the_results": {"notes": ["Relaxing moves the nearest atom, W, by 0.02 Å outwards.", "The crystal's gap in r²SCAN is 4.60 eV, and the vacancy leaves 2.0 electrons in it, about 2.8 eV above the valence band.", "A learned potential (PET-OMat) gave DFT its first guess, and found no other low minimum by pushing the atoms around this vacancy.", "The remaining notes are on the crystal's structure and ground state.", "An estimate puts this formula's other structure higher. It rests on a stored DFT result in the DFT code's r²SCAN+rVV10, shifted by a fit to the scale of the DFT code's r²SCAN. Only the shift depends on a structure that a learned potential relaxed."]}, "run_times": {"this_property": ["The learned potential PET-OMat, relaxations of a supercell with a vacancy (59 atoms, 1 defect position): 85 s on 16 vCPUs (AMD EPYC).", "r²SCAN relaxation in a fixed cell, 2 runs (2×2×2 k-mesh): 40 s (59 atoms, 10 steps) and 42 s (60 atoms, 5 steps) on 16 vCPUs (AMD EPYC).", "r²SCAN single point, 4 runs (59 atoms): from 18 s (2×2×2 k-mesh) to 40 s (3×3×3 k-mesh) on 16 vCPUs (AMD EPYC), summing to 2.1 min.", "r²SCAN single point, 2 runs (12 atoms): 7 s (40 k-points) and 9 s (135 k-points) on 4 vCPUs (AMD EPYC).", "Together these used 80 vCPU-minutes.", "Its runs, timed or not, include those on the perfect crystal, but not any shared ones behind its element's energy."]}}